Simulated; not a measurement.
{"material": "Sc₃Si₅ on ZnSe(001)", "family": "semiconductors under one contact", "design": {"semiconductor": "ZnSe", "face": "(001)", "contact": "Sc3Si5"}, "name": "Sc₃Si₅ on ZnSe(001)", "semiconductor": "ZnSe", "semiconductor_face": "(001)", "contact": "Sc3Si5", "contact_structure": "AlB₂ type with ordered vacancies", "contact_space_group": "P-62m", "spin": "none, so any magnetic order is left out", "terminating_element": null, "segregated_element": null, "method": "Periodic cells of alternating semiconductor and contact, each with two interfaces and its own orientation of the contact, which takes the strain. The learned potential PET-MAD chose each cell's endings and arrangement. Our DFT code then relaxed all but the semiconductor's middle in r²SCAN (PAW, 480 eV). A barrier joins r²SCAN's Fermi level to the bulk's HSE06 band edges through the electrostatic potential in that middle, with spin–orbit coupling in the valence edge. It and the interface energy are means of the cell's two interfaces. The interface energy is against the bulk semiconductor and the strained contact, whose strain energy is the learned potential's, at the chemical potentials given, which are in the middle of any range that is left free, and against the pure element for any added atoms. That with no reservoir has each cell at the potentials that favour it least, of those that the two crystals allow. A relaxation has settled once its forces are under 0.12 eV/Å and the next step promises under 0.03 eV, or once they are under 0.35 eV/Å and two steps have gained under 0.03 eV.", "check_against_measurements": {"summary": "The calculated electron barriers were compared with 84 published values, for cleanly laid metals and a few silicides on 16 semiconductors, and their difference between two semiconductors under one contact was 0.42 eV off (root mean square), or 0.38 eV without two partly finished cases. Diamond, SiC, GaN and ZnO were then set aside, as their barriers had been 0.6 to 1.2 eV off in separate checks of changing the contact, and on the other eleven it was 0.30 eV off, against 0.58 eV for predicting none, with barriers that were 0.16 eV too low on average, and nearly 0.4 eV on ZnS, ZnTe and CdTe. The difference between two contacts on one III–V crystal was worse than predicting none, and so was that between two nitrides or other such compounds on Si or Ge. On Ge, counting a later comparison, six of the seven contacts that were calculated under 0.35 eV measure 0.49 to 0.60. The ordered alloys, InAs, GaSb, AlSb, AlP, BP, BAs, BeTe, CdSe, the polar faces of CdS, compound contacts on any of these but Si and Ge, hole barriers, interface energies and the effect of changing the face are unchecked.", "properties": {"electron barrier": {"bar": "missed, with an error in a change of 0.42 eV, against a bar of 0.40 and 1.50 for predicting no change, once two partly finished cases are counted", "least_change_taken_as_resolved": "0.45 eV"}}, "failed": {"a barrier's change between two contacts on one III–V crystal": "an error in a change of 0.22 eV, against a bar of 0.40 and 0.17 for predicting no change", "a barrier's change between two nitrides or other such compounds on Si or Ge": "an error in a change of 0.36 eV, against a bar of 0.40 and 0.26 for predicting no change"}}, "notes": ["every interface is clean and at 0 K; the search lets the outer 3 to 4 Å of each crystal mix, which for a reactive metal can take up most or all of the contact, as that may be only 11 Å thick", "the search is short and can miss the lowest arrangement, and the barriers have no image lowering or band bending", "the k-mesh is shifted to leave out the zone's centre, so states at a band's very edge aren't sampled; a negative barrier means that the Fermi level lies in the band, and its size is rough", "VASP supplied the band edges' small steps from the k-mesh to the true extrema, and the spin–orbit shift"], "caution": "Some of these results are doubtful; see the notes after them.", "electron_barrier_eV": 0.49, "hole_barrier_eV": 1.8, "hse06_band_gap_eV": 2.29, "interface_energy_J_per_m2": -0.19, "interface_energy_with_no_reservoir_J_per_m2": 0.72, "values_are": "means over the cells", "cells_without_a_result": 0, "barrier_standard_error_eV": 0.48, "barrier_standard_error_is": "from the difference between a cell's two interfaces", "chemical_potentials_against_the_elements_eV": {"Zn": -0.85, "Se": -0.85, "Sc": -0.86, "Si": -0.51}, "cells": [{"contact_face": "(10-10)", "contact_strains_percent": [3.1, -4.6], "area_angstrom2": 96.3, "formula": "Sc28Se55Si37Zn48", "electron_barrier_eV": 0.49, "hole_barrier_eV": 1.8, "interface_energy_J_per_m2": -0.19, "rough_electron_barriers_at_the_semiconductors_upper_and_lower_faces_from_the_field_in_its_middle_eV": [0.97, 0.0], "k_mesh": [4, 2, 1], "largest_force_eV_per_angstrom": 0.046, "relaxation_settled": true, "thickest_mixed_layer_angstrom": 0.3, "contact_atoms": 65, "contact_atoms_over_3.6_angstrom_from_the_semiconductors": 49, "structure_from_the_learned_potential": {"lattice_angstrom": [[8.015, 0.0, 0.0], [0.0, 12.022, 0.0], [-2.011, -3.067, 37.011]], "species": ["Sc", "Sc", "Sc", "Sc", "Si", "Si", "Si", "Si", "Si", "Si", "Si", "Si", "Sc", "Sc", "Sc", "Sc", "Se", "Se", "Se", "Se", "Se", "Se", "Zn", "Zn", "Zn", "Zn", "Zn", "Zn", "Se", "Se", "Se", "Se", "Se", "Se", "Zn", "Zn", "Zn", "Zn", "Zn", "Zn", "Se", "Se", "Se", "Se", "Se", "Se", "Zn", "Zn", "Zn", "Zn", "Zn", "Zn", "Se", "Se", "Se", "Se", "Se", "Se", "Zn", "Zn", "Zn", "Zn", "Zn", "Zn", "Se", "Se", "Se", "Se", "Se", "Se", "Zn", "Zn", "Zn", "Zn", "Zn", "Zn", "Se", "Se", "Se", "Se", "Se", "Se", "Zn", "Zn", "Zn", "Zn", "Zn", "Zn", "Se", "Se", "Se", "Se", "Se", "Se", "Zn", "Zn", "Zn", "Zn", "Zn", "Zn", "Se", "Se", "Se", "Se", "Se", "Se", "Zn", "Zn", "Zn", "Zn", "Zn", "Zn", "Se", "Se", "Se", "Se", "Se", "Se", "Si", "Se", "Sc", "Sc", "Sc", "Sc", "Si", "Si", "Si", "Si", "Si", "Si", "Si", "Si", "Sc", "Sc", "Sc", "Sc", "Sc", "Sc", "Sc", "Sc", "Si", "Si", "Si", "Si", "Si", "Si", "Si", "Si", "Sc", "Sc", "Sc", "Sc", "Si", "Si", "Si", "Si", "Si", "Si", "Si", "Si", "Si", "Si", "Si", "Si", "Sc", "Sc", "Sc", "Sc"], "cartesian_positions_angstrom": [[8.005, 3.101, -14.807], [4.019, 3.099, -14.801], [3.999, 9.116, -14.719], [0.007, 9.114, -14.708], [6.012, 4.894, -14.434], [6.012, 10.949, -14.521], [2.007, 4.946, -14.441], [2.003, 10.951, -14.499], [6.01, 7.19, -14.292], [6.013, 1.248, -14.312], [2.006, 7.255, -14.22], [2.004, 1.255, -14.319], [4.011, 0.036, -12.965], [8.014, 0.037, -12.963], [2.01, 4.181, -11.878], [6.013, 7.836, -11.718], [7.967, 9.802, -11.517], [4.066, 9.804, -11.514], [-0.001, 5.992, -11.234], [4.002, 5.998, -11.235], [3.957, 2.238, -11.43], [0.063, 2.237, -11.428], [2.01, 9.905, -10.077], [6.017, 10.168, -9.951], [1.998, 6.244, -9.764], [6.007, 5.7, -9.778], [6.016, 2.14, -10.026], [2.009, 1.916, -9.887], [6.014, 8.004, -8.635], [2.008, 11.924, -8.601], [2.006, 4.025, -8.559], [6.014, 0.096, -8.595], [2.005, 8.155, -8.399], [6.013, 3.866, -8.332], [4.064, 8.039, -7.083], [7.963, 8.039, -7.08], [0.007, 12.016, -7.127], [4.006, 12.015, -7.127], [0.066, 3.992, -7.036], [3.947, 3.993, -7.034], [3.991, 1.971, -5.688], [4.009, 6.026, -5.695], [4.025, 10.037, -5.697], [0.017, 1.971, -5.688], [-0.001, 6.026, -5.695], [-0.018, 10.039, -5.696], [6.011, 10.018, -4.25], [6.011, 2.004, -4.25], [6.011, 6.011, -4.25], [2.004, 10.018, -4.25], [2.004, 2.004, -4.25], [2.004, 6.011, -4.25], [6.011, 12.022, -2.834], [6.011, 4.007, -2.834], [6.011, 8.014, -2.834], [2.004, 12.022, -2.834], [2.004, 4.007, -2.834], [2.004, 8.014, -2.834], [0.0, 8.014, -1.417], [0.0, 0.0, -1.417], [0.0, 4.007, -1.417], [4.007, 8.014, -1.417], [4.007, 0.0, -1.417], [4.007, 4.007, -1.417], [0.0, 10.018, 0.0], [0.0, 2.004, 0.0], [0.0, 6.011, 0.0], [4.007, 10.018, 0.0], [4.007, 2.004, 0.0], [4.007, 6.011, 0.0], [2.004, 6.011, 1.417], [2.004, 10.018, 1.417], [2.004, 2.004, 1.417], [6.011, 6.011, 1.417], [6.011, 10.018, 1.417], [6.011, 2.004, 1.417], [2.004, 8.014, 2.834], [2.004, 12.022, 2.834], [2.004, 4.007, 2.834], [6.011, 8.014, 2.834], [6.011, 12.022, 2.834], [6.011, 4.007, 2.834], [4.007, 4.007, 4.25], [4.007, 8.014, 4.25], [4.007, 0.0, 4.25], [0.0, 4.007, 4.25], [0.0, 8.014, 4.25], [0.0, 0.0, 4.25], [4.018, 6.01, 5.632], [4.018, 10.037, 5.687], [4.018, 1.985, 5.688], [-0.016, 6.01, 5.632], [-0.016, 10.037, 5.687], [-0.016, 1.985, 5.687], [2.001, 6.007, 6.996], [6.009, 6.006, 7.047], [2.001, 10.081, 7.09], [2.001, 1.946, 7.092], [6.008, 10.072, 7.142], [6.008, 1.951, 7.142], [2.0, 8.007, 8.38], [1.999, 4.015, 8.392], [6.007, 8.0, 8.465], [6.008, 4.016, 8.474], [1.999, 0.002, 8.619], [6.007, 0.0, 8.686], [3.961, 7.96, 9.804], [0.039, 7.961, 9.803], [3.962, 4.06, 9.817], [0.037, 4.057, 9.82], [3.972, 0.008, 10.124], [0.028, 0.008, 10.126], [4.002, 6.014, 11.267], [8.001, 6.015, 11.267], [3.898, 9.809, 11.386], [0.098, 9.809, 11.387], [3.896, 2.211, 11.404], [0.098, 2.21, 11.409], [1.993, 5.991, 12.524], [5.999, 0.008, 12.797], [6.005, 9.475, 13.103], [6.001, 2.556, 13.135], [1.997, 8.976, 13.176], [2.0, 3.013, 13.2], [7.946, 4.2, 14.706], [4.06, 4.197, 14.716], [3.926, 10.232, 14.821], [0.067, 10.228, 14.824], [4.03, 7.907, 14.89], [7.979, 7.903, 14.893], [0.033, 1.888, 15.022], [3.962, 1.883, 15.014], [2.0, 6.061, 15.201], [6.007, 0.058, 15.356], [6.001, 6.086, 15.274], [1.995, 0.075, 15.392], [6.006, 9.1, 16.725], [6.005, 3.035, 16.768], [1.998, 9.038, 16.774], [2.001, 3.082, 16.786], [0.015, 11.003, 17.007], [-0.02, 4.978, 16.924], [3.981, 11.007, 17.004], [4.017, 4.976, 16.94], [0.013, 1.282, 17.369], [-0.023, 7.264, 17.254], [3.99, 1.284, 17.357], [4.025, 7.264, 17.247], [6.002, 11.921, 18.751], [6.009, 5.872, 18.752], [2.001, 11.921, 18.772], [1.994, 5.877, 18.735], [-0.007, 9.416, 18.736], [-0.006, 3.463, 18.768], [4.01, 9.428, 18.734], [4.013, 3.44, 18.779], [-0.006, 1.282, 20.223], [-0.007, 7.246, 20.157], [4.001, 1.282, 20.234], [4.003, 7.261, 20.136], [-0.008, 11.006, 20.497], [-0.008, 4.968, 20.588], [4.002, 11.005, 20.499], [4.0, 4.996, 20.574], [6.005, 3.056, 20.81], [6.007, 9.052, 20.678], [1.996, 3.06, 20.804], [1.995, 9.048, 20.68]]}, "structure_relaxed_in_r2scan": {"lattice_angstrom": [[8.015, 0.0, 0.0], [0.0, 12.022, 0.0], [-2.009, -3.072, 37.057]], "species": ["Sc", "Sc", "Sc", "Sc", "Si", "Si", "Si", "Si", "Si", "Si", "Si", "Si", "Sc", "Sc", "Sc", "Sc", "Se", "Se", "Se", "Se", "Se", "Se", "Zn", "Zn", "Zn", "Zn", "Zn", "Zn", "Se", "Se", "Se", "Se", "Se", "Se", "Zn", "Zn", "Zn", "Zn", "Zn", "Zn", "Se", "Se", "Se", "Se", "Se", "Se", "Zn", "Zn", "Zn", "Zn", "Zn", "Zn", "Se", "Se", "Se", "Se", "Se", "Se", "Zn", "Zn", "Zn", "Zn", "Zn", "Zn", "Se", "Se", "Se", "Se", "Se", "Se", "Zn", "Zn", "Zn", "Zn", "Zn", "Zn", "Se", "Se", "Se", "Se", "Se", "Se", "Zn", "Zn", "Zn", "Zn", "Zn", "Zn", "Se", "Se", "Se", "Se", "Se", "Se", "Zn", "Zn", "Zn", "Zn", "Zn", "Zn", "Se", "Se", "Se", "Se", "Se", "Se", "Zn", "Zn", "Zn", "Zn", "Zn", "Zn", "Se", "Se", "Se", "Se", "Se", "Se", "Si", "Se", "Sc", "Sc", "Sc", "Sc", "Si", "Si", "Si", "Si", "Si", "Si", "Si", "Si", "Sc", "Sc", "Sc", "Sc", "Sc", "Sc", "Sc", "Sc", "Si", "Si", "Si", "Si", "Si", "Si", "Si", "Si", "Sc", "Sc", "Sc", "Sc", "Si", "Si", "Si", "Si", "Si", "Si", "Si", "Si", "Si", "Si", "Si", "Si", "Sc", "Sc", "Sc", "Sc"], "cartesian_positions_angstrom": [[7.988, 3.122, -14.95], [4.037, 3.123, -14.95], [3.989, 9.144, -14.886], [0.022, 9.142, -14.881], [6.013, 4.903, -14.505], [6.013, 10.957, -14.551], [2.006, 4.954, -14.498], [2.004, 10.976, -14.505], [6.013, 7.204, -14.362], [6.012, 1.256, -14.354], [2.01, 7.267, -14.303], [2.004, 1.279, -14.353], [4.017, 0.057, -12.98], [8.007, 0.049, -12.977], [2.0, 4.123, -11.965], [6.009, 7.835, -11.798], [7.947, 9.824, -11.466], [4.078, 9.828, -11.467], [0.006, 5.987, -11.26], [4.003, 5.988, -11.26], [3.949, 2.211, -11.368], [0.061, 2.205, -11.366], [2.006, 9.885, -10.098], [6.012, 10.165, -9.917], [2.005, 6.229, -9.796], [6.011, 5.704, -9.806], [6.012, 2.133, -10.016], [2.005, 1.894, -9.85], [6.011, 7.994, -8.594], [2.005, 11.9, -8.572], [2.004, 4.024, -8.526], [6.012, 0.094, -8.556], [2.004, 8.129, -8.401], [6.012, 3.886, -8.331], [4.063, 8.03, -7.083], [7.959, 8.031, -7.083], [0.01, 12.011, -7.122], [4.001, 12.011, -7.122], [0.066, 3.994, -7.034], [3.943, 3.994, -7.034], [3.992, 1.972, -5.671], [4.008, 6.023, -5.675], [4.023, 10.03, -5.678], [0.016, 1.972, -5.671], [-0.0, 6.023, -5.675], [-0.015, 10.03, -5.679], [6.011, 10.018, -4.25], [6.011, 2.004, -4.25], [6.011, 6.011, -4.25], [2.004, 10.018, -4.25], [2.004, 2.004, -4.25], [2.004, 6.011, -4.25], [6.011, 12.022, -2.834], [6.011, 4.007, -2.834], [6.011, 8.014, -2.834], [2.004, 12.022, -2.834], [2.004, 4.007, -2.834], [2.004, 8.014, -2.834], [0.0, 8.014, -1.417], [0.0, 0.0, -1.417], [0.0, 4.007, -1.417], [4.007, 8.014, -1.417], [4.007, 0.0, -1.417], [4.007, 4.007, -1.417], [0.0, 10.018, 0.0], [0.0, 2.004, 0.0], [0.0, 6.011, 0.0], [4.007, 10.018, 0.0], [4.007, 2.004, 0.0], [4.007, 6.011, 0.0], [2.004, 6.011, 1.417], [2.004, 10.018, 1.417], [2.004, 2.004, 1.417], [6.011, 6.011, 1.417], [6.011, 10.018, 1.417], [6.011, 2.004, 1.417], [2.004, 8.014, 2.834], [2.004, 12.022, 2.834], [2.004, 4.007, 2.834], [6.011, 8.014, 2.834], [6.011, 12.022, 2.834], [6.011, 4.007, 2.834], [4.007, 4.007, 4.25], [4.007, 8.014, 4.25], [4.007, 0.0, 4.25], [0.0, 4.007, 4.25], [0.0, 8.014, 4.25], [0.0, 0.0, 4.25], [4.022, 6.01, 5.625], [4.019, 10.038, 5.676], [4.019, 1.985, 5.677], [-0.016, 6.01, 5.624], [-0.014, 10.038, 5.675], [-0.013, 1.985, 5.676], [2.002, 6.005, 6.995], [6.01, 6.005, 7.058], [2.002, 10.084, 7.089], [2.002, 1.941, 7.092], [6.01, 10.076, 7.144], [6.01, 1.946, 7.146], [2.002, 8.008, 8.366], [2.002, 4.011, 8.379], [6.01, 8.008, 8.452], [6.011, 4.009, 8.462], [2.001, 0.001, 8.61], [6.01, -0.0, 8.682], [3.96, 7.942, 9.802], [0.044, 7.942, 9.803], [3.962, 4.07, 9.818], [0.043, 4.069, 9.822], [3.973, 0.006, 10.138], [0.03, 0.009, 10.14], [4.027, 6.014, 11.266], [7.992, 6.015, 11.268], [3.887, 9.809, 11.362], [0.113, 9.81, 11.364], [3.895, 2.205, 11.381], [0.109, 2.206, 11.388], [2.003, 6.004, 12.488], [6.008, 0.013, 12.774], [6.006, 9.524, 13.091], [6.003, 2.532, 13.135], [1.999, 8.925, 13.156], [2.006, 3.061, 13.177], [7.953, 4.178, 14.719], [4.06, 4.172, 14.726], [3.926, 10.241, 14.832], [0.07, 10.239, 14.844], [4.036, 7.912, 14.893], [7.977, 7.908, 14.894], [0.042, 1.862, 15.013], [3.954, 1.854, 14.995], [2.006, 6.062, 15.198], [6.006, 0.06, 15.361], [6.0, 6.088, 15.303], [1.998, 0.076, 15.437], [6.006, 9.095, 16.729], [6.002, 3.049, 16.744], [2.0, 9.049, 16.754], [2.005, 3.092, 16.756], [0.012, 11.003, 17.023], [-0.015, 4.982, 16.904], [3.986, 11.003, 17.012], [4.014, 4.976, 16.914], [0.016, 1.286, 17.375], [-0.017, 7.262, 17.237], [3.983, 1.282, 17.353], [4.015, 7.258, 17.233], [6.003, 11.882, 18.737], [6.011, 5.841, 18.726], [2.002, 11.871, 18.771], [1.996, 5.852, 18.71], [-0.004, 9.409, 18.746], [-0.01, 3.487, 18.745], [4.007, 9.424, 18.74], [4.007, 3.458, 18.756], [-0.007, 1.267, 20.198], [-0.008, 7.252, 20.196], [4.007, 1.284, 20.191], [4.006, 7.271, 20.158], [-0.009, 11.003, 20.502], [-0.004, 4.976, 20.555], [4.009, 11.009, 20.499], [4.003, 5.004, 20.544], [6.006, 3.072, 20.779], [6.007, 9.072, 20.75], [2.002, 3.072, 20.775], [2.0, 9.066, 20.756]]}}], "notes_on_the_results": {"notes": ["in cell 1 the two interfaces together are rich in the semiconductor's anions, as the search could choose among a face's endings and add atoms; a real contact with fewer to draw on could have another barrier", "at electron barriers under 0.22 eV the Fermi level is inside r²SCAN's own conduction band, whose electrons may hold the barrier up", "a negative interface energy may mean that the two crystals gain by reacting, or may come from where a free chemical potential was put in its range. The barrier is that of the arrangements found, and another search could give a different one", "the search could add or remove atoms at the chemical potentials given, as if from a reservoir, and the interface energy includes what that gained; had the two crystals been their only source, with pure elements left over, the same cells would give 0.72 J/m², or less if those elements reacted in turn", "the calculated gap is 0.2 to 0.4 eV narrower than the measured one"]}, "run_times": ["structure search with the learned potential PET-MAD (168 atoms): 1,001 s on 16 vCPUs (AMD EPYC).", "r²SCAN relaxation in our DFT code (168 atoms): 328 s on 16 vCPUs (AMD EPYC).", "r²SCAN single point in our DFT code (168 atoms): 606 s on 16 vCPUs (AMD EPYC)."]}